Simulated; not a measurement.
{"film": "amorphous In–Ga–Zn oxide (In:Ga:Zn = 3:2:1)", "defect": "an oxygen vacancy", "method": "Plane-wave PAW DFT in VASP 6.6.1, with the potentials In_d, Ga_d_GW, Zn, O and H, at 450 eV, in a periodic amorphous cell of about 72 metal atoms, made self-consistent at the one k-point (¼, ¼, ¼). Each run begins with a rough one in PBEsol, which in a charged cell gives a BRMIX warning, as it starts from neutral atoms. Every run is a single point at a structure that r²SCAN relaxed in our DFT code, in a cell that a learned potential had quenched. A defect's structure is a minimum from a search about one site. It needn't be the lowest there, nor its charge the stable one. The cell has one defect for about 100 O, and a uniform background cancels any charge. Its O are matched to the perfect film's by the least movement, which also names any vacant site, and a distance from the defect is from the nearest of that site and its H. r²SCAN and LAK are meta-GGAs, and HSE06 is a screened hybrid. A shift is a core electron's binding energy, as XPS sees it, less its element's mean in the perfect cell. An initial-state shift has no hole, and is that of the depth of r²SCAN's 1s level, for the metals too. A shift with the hole comes from the cost in total energy of taking an electron from one atom's O 1s, In 3d, Ga 2p or Zn 2p shell and out of the cell, while the valence electrons relax, without spin, and the atoms and the other core electrons are held. That cost less the 1s level's depth is set against its mean over eight O, or two atoms of that metal, drawn at random from the perfect cell, and the difference is added to the initial-state shift. A defect's cell is aligned with the perfect one on the levels of the half of the atoms that lie furthest from the defect. The atoms described are any hydroxyl's O, the nearest metal to any H on metal and, where electrons are trapped, the nearby metal or pair of metals whose spheres gain most s electrons in r²SCAN. Beside an H, those must also match the metals that hold the electrons in our DFT code. If that leaves no O or no metal, the most changed one is added, which is that within 4 Å whose 1s level the defect moves most, up or down. In, Ga and Zn count as bonded to O within 2.65, 2.35 and 2.5 Å, and to H within 2.45, 2.2 and 2.25, and H to O within 1.3. Sites with no such form, which can be most of them, give no value. Two sites that lead to one form count once, and a quantity is over those that have it in all its methods.", "film's_making": "The film is modelled by 8 cubic, periodic and stoichiometric cells of 174 atoms, with no surface and no hydrogen of their own. A learned potential cooled each from a melt, at 10 K/ps from 1,900 to 700 K, at no pressure. r²SCAN relaxed the cells to zero pressure, though a cube keeps a shear stress of about 1 GPa, and aged them: it put a vacancy (neutral, and +2) or a proton at each O, or a hydride beside each metal atom, relaxed, undid that and relaxed again, and kept any form that was over 0.04 eV lower with no O–O or metal–metal bond. A wider search can still find lower ones. A sputtered or ALD film isn't made so, and its structure may differ.", "known_errors": "An initial-state shift can have the wrong sign beside a defect: in our first 450 or so defects, r²SCAN's hole added 0.4 to 1.0 eV at a hydroxyl, and took 0.3 to 1.0 eV from a metal with trapped electrons, 0.2 ± 0.1 from a hydride's metal and 0.1 ± 0.2 from an O beside a vacancy. Beside a charged defect that was alone, with no free carriers, the shifts would be roughly 0.2 eV higher for each positive charge and lower for each negative one, which can be 100% of them, and that isn't added. The few drawn atoms leave the zero of the shifts with a hole unsure by about 0.04 eV, or 8% of a shift of 0.5 eV. In five defects' cells, a cutoff of 600 eV or four k-points moved r²SCAN's shifts by at most 0.01 eV, or 2% of their mean size. Between gases, such shifts were within about 5% of those of PySCF with all electrons, though each metal had only two or three gases. No larger cell was tried, and no second code has repeated a film.", "lab_check": "Against hydroxyls' measured O 1s shifts in eight crystalline hydroxides and oxyhydroxides, r²SCAN's were 14% (0.16 eV) off on average, mostly too small, which passes our bar of 25%. LAK's and HSE06's were 12% off. In amorphous InGaZnO₄, ZnGa₂O₄ and ZnAl₂O₄, seven separations of O 1s from a metal's line, less the same in that metal's own oxide, were 92% (0.23 eV) off in r²SCAN, which misses that bar, though the sources themselves scatter by 0.1 to 0.3 eV. The shifts of metal–metal bonds in GaSe and InSe had the right sign and were 33% too small, but are too few for a test. No shift at a vacancy or a hydride was checked.", "summary_of": "XPS shifts", "density_g/cm³": 6.15, "cells": 8, "the Ga 2p shift of a metal with a share of the trapped electrons at charge 0, with the hole, in eV": {"values": 19, "how_many_of_those_are_of_a_form_that": {"relaxes to another structure in HSE06": 2, "leaves a lasting rearrangement of the film": 2}, "mean": {"r²SCAN": -0.47, "LAK": -0.5, "HSE06": -0.52}, "standard_deviation": {"r²SCAN": 0.2, "LAK": 0.2, "HSE06": 0.22}, "least": {"r²SCAN": -0.77, "LAK": -0.8}, "most": {"r²SCAN": -0.01, "LAK": -0.04, "HSE06": -0.03}}, "the Ga 2p shift of the most changed metal within 4 Å at charge +2, with the hole, in eV": {"values": 9, "how_many_of_those_are_of_a_form_that": {"leaves a lasting rearrangement of the film": 4, "lies over another that a wider search found at its site": 2}, "mean": {"r²SCAN": 0.33, "LAK": 0.33, "HSE06": 0.36}, "standard_deviation": {"r²SCAN": 0.49, "LAK": 0.51, "HSE06": 0.52}, "least": {"r²SCAN": -0.67, "LAK": -0.69, "HSE06": -0.71}, "most": {"LAK": 0.86, "HSE06": 0.94}}, "the In 3d shift of a metal with a share of the trapped electrons at charge 0, with the hole, in eV": {"values": 28, "how_many_of_those_are_of_a_form_that": {"relaxes to another structure in HSE06": 4, "is shallow in r²SCAN, and may ionise in a larger cell": 5, "leaves a lasting rearrangement of the film": 1}, "mean": {"r²SCAN": -0.38, "LAK": -0.39, "HSE06": -0.46}, "standard_deviation": {"LAK": 0.29, "HSE06": 0.32}, "least": {"r²SCAN": -1.03, "LAK": -1.03, "HSE06": -1.2}, "most": {"HSE06": 0.22}, "mean_by_the_atom's_neighbours,_or_for_a_hydroxyl's_H_by_its_O's": {"3 O (5 values)": {"r²SCAN": -0.35, "LAK": -0.34, "HSE06": -0.42}, "4 O (14 values)": {"r²SCAN": -0.4, "LAK": -0.41, "HSE06": -0.48}, "5 O (9 values)": {"r²SCAN": -0.38, "LAK": -0.39, "HSE06": -0.45}}}, "the In 3d shift of the most changed metal within 4 Å at charge +2, with the hole, in eV": {"values": 18, "how_many_of_those_are_of_a_form_that": {"lies over another that a wider search found at its site": 3, "leaves a lasting rearrangement of the film": 2, "relaxes to another structure in HSE06": 1}, "mean": {"r²SCAN": 0.44, "LAK": 0.44, "HSE06": 0.49}, "standard_deviation": {"r²SCAN": 0.17, "LAK": 0.17, "HSE06": 0.19}, "least": {"r²SCAN": 0.17, "HSE06": 0.17}, "most": {"r²SCAN": 0.77, "LAK": 0.79}}, "the O 1s shift of the most changed O within 4 Å at charge +2, with the hole, in eV": {"values": 36, "how_many_of_those_are_of_a_form_that": {"lies over another that a wider search found at its site": 7, "leaves a lasting rearrangement of the film": 11, "relaxes to another structure in HSE06": 1}, "mean": {"r²SCAN": 0.38, "LAK": 0.39, "HSE06": 0.41}, "standard_deviation": {"r²SCAN": 0.52, "LAK": 0.53, "HSE06": 0.54}, "least": {"r²SCAN": -0.66, "LAK": -0.65, "HSE06": -0.69}, "most": {"r²SCAN": 1.46, "LAK": 1.48, "HSE06": 1.52}, "mean_by_the_atom's_neighbours,_or_for_a_hydroxyl's_H_by_its_O's": {"In2Ga (4 values)": {"r²SCAN": 0.18, "LAK": 0.21, "HSE06": 0.2}, "In2GaZn (5 values)": {"r²SCAN": 0.62, "LAK": 0.63, "HSE06": 0.64}, "In3 (3 values)": {"r²SCAN": 0.13, "LAK": 0.14, "HSE06": 0.18}, "In3Ga (4 values)": {"r²SCAN": 0.37, "LAK": 0.38, "HSE06": 0.41}, "In4 (3 values)": {"r²SCAN": 0.09, "LAK": 0.1, "HSE06": 0.12}, "InGa2 (3 values)": {"r²SCAN": 0.76, "LAK": 0.78, "HSE06": 0.79}, "InGaZn (5 values)": {"r²SCAN": 0.29, "LAK": 0.3, "HSE06": 0.31}, "InGaZn2 (3 values)": {"r²SCAN": 0.6, "LAK": 0.6, "HSE06": 0.61}}}, "the O 1s shift of the most changed O within 4 Å at charge 0, with the hole, in eV": {"values": 32, "how_many_of_those_are_of_a_form_that": {"relaxes to another structure in HSE06": 3, "is shallow in r²SCAN, and may ionise in a larger cell": 5, "leaves a lasting rearrangement of the film": 2}, "mean": {"r²SCAN": -0.07, "LAK": -0.09, "HSE06": -0.09}, "standard_deviation": {"r²SCAN": 0.42, "LAK": 0.43, "HSE06": 0.44}, "mean_by_the_atom's_neighbours,_or_for_a_hydroxyl's_H_by_its_O's": {"In2Ga (7 values)": {"r²SCAN": -0.06, "LAK": -0.05, "HSE06": -0.06}, "In3 (3 values)": {"r²SCAN": -0.3, "LAK": -0.33, "HSE06": -0.31}, "InGaZn (7 values)": {"r²SCAN": -0.12, "LAK": -0.14, "HSE06": -0.15}}}, "the Zn 2p shift of a metal with a share of the trapped electrons at charge 0, with the hole, in eV": {"values": 5, "mean": {"r²SCAN": 0.13, "LAK": 0.1, "HSE06": 0.06}, "standard_deviation": {"LAK": 0.26, "HSE06": 0.24}, "most": {"r²SCAN": 0.39, "LAK": 0.41, "HSE06": 0.34}}, "the Zn 2p shift of the most changed metal within 4 Å at charge +2, with the hole, in eV": {"values": 9, "how_many_of_those_are_of_a_form_that": {"leaves a lasting rearrangement of the film": 5, "lies over another that a wider search found at its site": 2}, "mean": {"r²SCAN": 0.54, "LAK": 0.54, "HSE06": 0.57}, "standard_deviation": {"r²SCAN": 0.43, "LAK": 0.43, "HSE06": 0.45}, "least": {"r²SCAN": -0.03, "LAK": -0.01, "HSE06": -0.01}, "most": {"r²SCAN": 1.34, "LAK": 1.38, "HSE06": 1.4}, "mean_by_the_atom's_neighbours,_or_for_a_hydroxyl's_H_by_its_O's": {"3 O (4 values)": {"r²SCAN": 0.77, "LAK": 0.76}, "4 O (4 values)": {"r²SCAN": 0.41, "LAK": 0.41, "HSE06": 0.44}}}, "the change from the perfect film in the mean initial-state shift of the O within 4 Å of the defect at charge +2, in eV": {"values": 36, "how_many_of_those_are_of_a_form_that": {"lies over another that a wider search found at its site": 7, "leaves a lasting rearrangement of the film": 11, "relaxes to another structure in HSE06": 1}, "standard_deviation": {"r²SCAN": 0.13}, "least": {"r²SCAN": -0.07}, "most": {"r²SCAN": 0.45}}, "the change from the perfect film in the mean initial-state shift of the O within 4 Å of the defect at charge 0, in eV": {"values": 32, "how_many_of_those_are_of_a_form_that": {"relaxes to another structure in HSE06": 3, "is shallow in r²SCAN, and may ionise in a larger cell": 5, "leaves a lasting rearrangement of the film": 2}, "mean": {"r²SCAN": 0.03}, "standard_deviation": {"r²SCAN": 0.09}, "least": {"r²SCAN": -0.1}, "most": {"r²SCAN": 0.27}}, "the change from the perfect film in the number of the cell's O with an initial-state shift of over +0.8 eV at charge +2": {"values": 36, "how_many_of_those_are_of_a_form_that": {"lies over another that a wider search found at its site": 7, "leaves a lasting rearrangement of the film": 11, "relaxes to another structure in HSE06": 1}, "mean": {"r²SCAN": 1.36}, "standard_deviation": {"r²SCAN": 1.4}, "least": {"r²SCAN": -1.0}, "most": {"r²SCAN": 5.0}}, "the change from the perfect film in the number of the cell's O with an initial-state shift of over +0.8 eV at charge 0": {"values": 32, "how_many_of_those_are_of_a_form_that": {"relaxes to another structure in HSE06": 3, "is shallow in r²SCAN, and may ionise in a larger cell": 5, "leaves a lasting rearrangement of the film": 2}, "standard_deviation": {"r²SCAN": 0.77}, "least": {"r²SCAN": -2.0}, "most": {"r²SCAN": 2.0}}}